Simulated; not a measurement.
{"material": "amorphous C₇₆Si₁₄O₁₀ at 2.637 g/cm³", "nominal_atomic_percent": {"C": 76.0, "O": 10.0, "Si": 14.0}, "how_its_cells_were_made": "Learned potentials (NEPs) cooled 6 melts of about 100 atoms (starting temperature 4600 to 5200 K) at 40 to 700 K/ps, at the stated density. Of several coolings of each, the amorphous one of lowest energy was annealed by the learned potential PET-MAD. The amorphous ones were 4 from NEP89. VASP, in r²SCAN+rVV10 without spin, then relaxed each glass's atoms at 0 K. Springs hindered gas molecules from forming while it was hot, and O from bonding to C or H. The density is an input. So fast a quench leaves far more dangling bonds than a real film has, and the composition may really crystallise or unmix.", "cell": "Number 4 of 4. One cell's values scatter about the glass's.", "atoms_in_the_cell": {"C": 76, "O": 10, "Si": 14}, "structure": {"method": "A learned potential's quench, last relaxed in r²SCAN+rVV10 by our DFT code.", "cubic_cell_side_angstrom": 9.737, "positions_angstrom": {"C": [[6.71, 9.33, 1.25], [8.3, 0.77, 9.25], [1.1, 1.77, 4.07], [5.13, 5.46, 7.79], [7.6, 5.15, 5.29], [8.57, 8.44, 4.49], [0.72, 7.46, 1.24], [7.45, 4.63, 3.95], [8.7, 7.01, 9.26], [5.97, 6.57, 8.14], [5.72, 7.19, 9.31], [1.62, 5.87, 8.15], [2.93, 6.59, 8.36], [3.45, 4.14, 8.54], [5.38, 3.05, 7.62], [3.75, 7.74, 2.37], [7.94, 8.31, 3.14], [6.24, 1.91, 7.86], [1.66, 2.99, 1.86], [9.23, 0.06, 4.77], [0.31, 5.09, 0.41], [9.64, 9.18, 7.27], [3.93, 9.31, 0.09], [7.87, 2.36, 4.91], [5.91, 4.35, 7.6], [7.35, 4.8, 7.62], [0.19, 2.37, 7.74], [0.56, 0.6, 3.66], [2.64, 4.13, 1.31], [3.36, 6.68, 1.59], [7.56, 2.09, 7.43], [7.43, 2.34, 2.63], [7.54, 9.47, 2.48], [7.81, 4.26, 6.32], [2.02, 6.43, 4.44], [2.28, 5.54, 2.0], [8.12, 1.05, 4.44], [6.94, 0.61, 0.08], [1.84, 6.6, 5.8], [1.39, 5.69, 6.8], [3.82, 5.4, 8.18], [0.89, 6.01, 1.46], [1.96, 2.71, 3.31], [8.1, 4.55, 8.91], [1.28, 3.66, 5.38], [8.27, 3.19, 9.54], [0.67, 3.71, 7.78], [0.96, 2.32, 5.38], [7.68, 1.0, 3.12], [8.61, 2.07, 8.54], [8.33, 7.68, 5.62], [1.04, 8.37, 2.32], [0.42, 1.67, 6.5], [4.11, 2.98, 8.14], [1.7, 1.84, 0.88], [7.54, 3.2, 3.78], [1.05, 4.34, 6.58], [8.87, 8.01, 6.95], [0.78, 9.73, 2.33], [2.4, 3.86, 9.49], [2.06, 5.27, 3.57], [7.29, 6.58, 5.82], [4.4, 0.72, 9.11], [8.79, 5.56, 9.52], [7.82, 2.87, 6.2], [1.83, 4.01, 4.08], [1.03, 0.64, 1.0], [1.18, 4.64, 8.93], [7.71, 7.01, 2.36], [9.72, 7.85, 0.14], [9.73, 0.33, 6.23], [8.36, 7.16, 7.88], [7.27, 6.34, 7.38], [3.52, 1.83, 8.77], [5.83, 1.01, 8.91], [2.4, 2.31, 9.49]], "O": [[2.77, 9.16, 4.56], [4.04, 1.56, 5.16], [5.45, 9.02, 5.12], [5.38, 6.62, 3.85], [3.44, 9.19, 6.91], [4.39, 6.97, 6.09], [5.57, 5.19, 1.73], [4.32, 0.83, 2.66], [4.61, 3.38, 3.28], [5.34, 2.95, 0.78]], "Si": [[9.46, 3.59, 1.4], [2.39, 7.96, 3.54], [4.53, 3.94, 1.75], [3.77, 2.04, 3.61], [3.07, 7.58, 6.79], [4.0, 9.71, 5.47], [5.66, 7.38, 5.23], [3.85, 7.46, 9.72], [8.99, 5.55, 2.59], [7.14, 7.62, 0.63], [4.73, 9.27, 1.7], [6.43, 5.83, 2.94], [6.89, 2.46, 0.88], [0.12, 9.53, 9.25]]}}, "density": {"method": "It's an input.", "g_per_cm3": 2.64}, "pressure": {"method": "The static pressure at that density, in r²SCAN+rVV10 by our DFT code.", "known_error": "It was within 1.5 GPa of VASP's in 19 films. It depends on the quench, and isn't a prediction of a deposited film's stress.", "gpa": 2.2}, "thermal_conductivity": {"method": "Calculated by the harmonic theory of Allen and Feldman, in r²SCAN+rVV10 without spin, by our plane-wave PAW DFT code. That relaxed the cell's atoms again at its volume, to 0.003 eV/Å, and found its force constants by perturbation theory, at 500 eV and the k-point (¼, ¼, ¼). They were interpolated to 4×4×4 wavevectors. The long-ranged forces of the Born charges are left out in this cell, where the filled and empty levels at that k-point, which may be a defect's, lie within 0.5 eV, and the levels there are smeared by 0.05 eV. A mode's diffusivity sums its couplings to the others by the heat flux, and we gave that sum's delta function a Gaussian's standard deviation of 2.4 meV, which is four spacings of the lower half of the modes. The modes have Bose–Einstein statistics, and the structure is frozen at every temperature. Anharmonicity, the long free paths of sound waves, any electrons' heat and a film's interfaces are left out.", "known_error": "It failed its check, and can read far too low. For 17 films of silicon nitride, silicon and carbon at room temperature, it gave a median 0.7 of the measured value, and 0.4 to 1.0 for eight in ten. It told them apart no better than one constant does. Hydrogenated silicon came out at a third of the measured value, and a bulk diamond-like carbon at under a tenth. Three carbon films read 0.8 to 1.5 at room temperature, and 0.4 to 0.9 at 100 K.", "cautions": ["Some of these results are doubtful; see the notes after them."], "at_300_k_w_per_m_k": 1.32, "along_x_y_and_z_at_300_k_w_per_m_k": [0.924, 1.64, 1.4], "by_temperature_w_per_m_k": {"100 K": 0.391, "150 K": 0.678, "200 K": 0.935, "250 K": 1.15, "300 K": 1.32, "400 K": 1.57, "500 K": 1.72, "600 K": 1.82}, "notes_on_the_results": {"cautions": ["In this cell, halving or doubling the Gaussian changes the value at 100 K by 15%."]}}, "notes_on_the_results": {"remarks": ["2 of the 6 melts ended with crystallites or stacked layers, and are left out."]}, "run_times": ["r²SCAN+rVV10 relaxation, perturbation theory and Allen–Feldman sums in our DFT code (100 atoms): 382 s on 16 vCPUs (AMD EPYC)."]}